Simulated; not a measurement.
{"formula": "Ca2Ga2O5", "space_group": "Ima2", "property": "quasiparticle band gap", "method": {"name": "G₀W₀ from r²SCAN, without phonons or spin–orbit coupling, but for the values that name the coupling", "program": "dft", "known_error": "In our tests on 25 oxides such as SnO₂, CaO and LaAlO₃, G₀W₀ from r²SCAN missed 12 measured band gaps by 0.4 eV on average, either way, and lay 0.3 above 13 edges of absorption."}, "notes": ["For the gap with spin–orbit coupling, each band edge is moved as the coupling moves it in r²SCAN.", "Excitons absorb light below this gap: by some tens of meV in a covalent semiconductor, by up to several tenths of an eV in an oxide, and by 1 to 4 eV where molecular ions or separate groups, such as NO₂⁻ or VO₄³⁻, hold them.", "The DFT code gives the quasiparticle levels, and our own scripts extrapolate them in plane waves and k-points and interpolate them onto a denser mesh of k-points."], "caution": "Some of these results are doubtful; see the notes after them.", "structure": {"cell": {"a": 14.581, "b": 5.57, "c": 5.351}, "sites": [["Ca", "8c", 0.1071, 0.0276, 0], ["Ga", "4a", 0, 0, 0.4884], ["Ga", "4b", 0.25, 0.5706, 0.0354], ["O", "4b", 0.25, 0.6238, 0.3855], ["O", "8c", 0.0142, 0.7458, 0.2401], ["O", "8c", 0.1411, 0.0702, 0.4581]], "relaxed_in": "r²SCAN", "starting_structure": "a calculated one from the Materials Project"}, "values": {"band_gap_eV": 4.79, "gap_type": "direct, or nearly so", "valence_top_at": "Γ", "conduction_bottom_at": "Γ", "least_direct_gap_eV": 4.79, "numerical_error_eV": 0.08, "quasiparticle_weight_at_valence_top": 0.79, "quasiparticle_weight_at_conduction_bottom": 0.84, "gap_between_the_same_states_in_r²SCAN_eV": 3.0, "gap_between_the_same_states_with_bare_exchange_eV": 12.2, "band_gap_with_spin_orbit_eV": 4.79, "least_direct_gap_with_spin_orbit_eV": 4.79}, "ground_state": {"method": "r²SCAN", "program": "dft", "energy_above_hull_meV_per_atom": 9, "band_gap_eV": 3.0, "magnetic_order": "none"}, "notes_on_the_results": {"notes": ["Other k-points, in another valley or along a flat band, lie so near an edge in energy that whether the gap is direct is too close to tell.", "On 32 k-points, with the screening and the empty bands cut off at 100 eV, G₀W₀'s gap is an unconverged 4.34 eV. Extrapolating the mesh, from 16 and 32 points, changes that by −0.01 eV. Extrapolating the basis, by runs with harder PAW files and cutoffs of up to 260 eV on a coarser mesh, and by a remainder that is fitted to higher cutoffs in small cells, changes it by +0.46 eV. The numerical error is about ±0.08 eV, mostly from the basis.", "Spin–orbit coupling changes r²SCAN's gap by under 0.02 eV."]}, "run_times": {"this_property": ["G₀W₀@r²SCAN quasiparticle energies with their ground state, 4 runs (18 atoms): from 1.9 min (4 k-points, 569 bands, 100 eV screening cutoff) to 12 min (4 k-points, 1,138 bands, 165 eV screening cutoff) on 4 vCPUs (Intel Xeon), summing to 30 min.", "G₀W₀@r²SCAN quasiparticle energies with their ground state, 2 runs (18 atoms): 3.8 min (32 k-points, 569 bands, 100 eV screening cutoff) and 4.3 min (4 k-points, 2,161 bands, 260 eV screening cutoff) on 16 vCPUs (AMD EPYC).", "r²SCAN single point with band energies (18 atoms, 48 k-points, bands at 6 k-points): 19 s on 4 vCPUs (Intel Xeon).", "r²SCAN+SOC single point with band energies (18 atoms, 48 k-points, with a search for the band edges): 84 s on 16 vCPUs (AMD EPYC).", "Together these used 4.6 vCPU-hours."]}}